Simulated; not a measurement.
{"formula": "Ag2F", "space_group": "P-3m1", "property": "phonon-limited electrical resistivity", "method": {"name": "Harmonic phonons and their coupling to the electrons by linear response in r²SCAN, without spin–orbit coupling, and then the Boltzmann equation, whose result our own script scales to the converged plasma energy", "program": "dft", "known_error": "In our tests it gave 0.35 to 1.6 times the measured resistivities of 37 compounds, and typically 0.85 times."}, "notes": ["The mesh of phonons stands for a supercell 12 Å wide. The electrons' smearing of 0.4 eV, with which the phonons were calculated, can hide a weak charge-density wave. For the sums over the Fermi surface, the phonons and their coupling were interpolated onto a much denser mesh.", "The resistivity that is given without an axis is the inverse of the conductivity's mean over directions, the mean free path is a mean too, and the plasma energy a root mean square.", "In our tests on 20 superconductors, λ in r²SCAN was typically 1.5 times the value inferred from experiment."], "caution": "Some of these results are doubtful; see the notes after them.", "values": {"resistivity_300K_microohm_cm": 15, "resistivity_by_axis_300K_microohm_cm": {"a": 11, "c": 80}, "resistivity_rise_300K_percent_per_K": 0.36, "resistivity_77K_microohm_cm": 2.8, "resistivity_of_8nm_wire_along_best_of_three_axes_300K_microohm_cm": 27, "current_weighted_mean_free_path_300K_nm": 16, "drude_lifetime_300K_fs": 14, "electronic_thermal_conductivity_by_wiedemann_franz_300K_W_per_m_K": 48, "plasma_energy_eV": 4.8, "plasma_energy_by_axis_eV": {"a": 5.6, "c": 2.3}, "root_mean_square_fermi_speed_1e6_m_per_s": 1.08, "states_of_both_spins_at_fermi_level_per_eV_per_atom": 0.11, "electron_phonon_coupling_lambda": 0.3, "transport_electron_phonon_coupling": 0.3, "phonon_energy_below_which_half_of_the_transport_coupling_lies_meV": 11, "phonon_energy_below_which_half_of_the_resistivity_at_77K_lies_meV": 10}, "measured": ["Measured: resistivity 90.9 μΩ cm (in the basal plane, 295 K, conductivity, along metallic layers)."], "structure": {"cell": {"a": 2.995, "c": 5.723}, "sites": [["Ag", "2d", "1/3", "2/3", 0.3068], ["F", "1a", 0, 0, 0]], "relaxed_in": "r²SCAN", "starting_structure": "a measured one from the Crystallography Open Database"}, "ground_state": {"method": "r²SCAN", "program": "dft", "energy_above_hull_meV_per_atom": 0, "magnetic_order": "none"}, "notes_on_the_results": {"notes": ["In μΩ cm, the resistivity is 1207 times the transport coupling, λ_tr, over the square of the plasma energy in eV, times 0.97 for how fully 300 K excites the phonons, and times 0.99 for the rest: the current favours the states that scatter least, and the bands change within kT of the Fermi level. The rise with temperature and the value at 77 K are by Ziman's formula, which at 77 K lay 10 to 80% above the full Boltzmann equation in our tests.", "The wire is a square one along a, the best of three directions at right angles, whose walls scatter every electron diffusely. Wires in other directions may differ: in our two tests on cubic metals, they gave up to 7% more in NiAl, and about twice as much in ReO₃.", "The mean free path isn't scaled to the converged plasma energy, and its convergence with the mesh for the Fermi surface wasn't checked. With an eighth of the points on the mesh for the Fermi surface, the resistivity comes out 2% lower, and the wire's differs by 1%. The full mesh's density of states is within 3% of the converged one. The phonons' own mesh wasn't refined. At q = (0, 0, 0.5) and q = (0.5, 0, 0.5) in the reciprocal axes of the cell that is given, where a distortion would double the primitive cell, the phonons are merely interpolated, so an instability there could be missed."]}, "run_times": {"this_property": ["r²SCAN single point (3 atoms, 243 k-points): 5 s on 4 vCPUs (AMD EPYC).", "r²SCAN relaxation (3 atoms, 1,029 k-points, 3 steps): 9 s on 4 vCPUs (AMD EPYC).", "r²SCAN relaxation (3 atoms, 5,808 k-points, 4 steps): 9 s on 16 vCPUs (AMD EPYC).", "r²SCAN DFPT electron–phonon coupling with its ground state, Boltzmann resistivity and Eliashberg equations (3 atoms, 972 k-points, 36-point q-mesh, 18,432-point fine k- and q-mesh): 35 min on 16 vCPUs (AMD EPYC).", "Together these used 9.3 vCPU-hours."]}}